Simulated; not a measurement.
{"formula": "Dy3ReO7", "space_group": "C222_1", "property": "lattice thermal conductivity", "of": {"temperature_K": 600}, "method": {"name": "the phonons' Boltzmann equation with three-phonon, four-phonon and isotope scattering but none by spins, and wave-like tunnelling between branches, on forces from r²SCAN", "program": "Our DFT code, phono3py 4.13 and FourPhonon 1.3, with our own scripts for the force constants", "known_error": "In our test of r²SCAN near 300 K on 7 crystals with such strongly damped phonons, it was typically a factor of 1.4 from the measured value, and mostly too low. None of those was a metal or a magnet, or held hydrogen."}, "notes": ["The crystal is taken as perfectly ordered, and any mixing of its elements on one kind of site, as in a solid solution, would usually lower the conductivity, and greatly if their masses differ widely.", "The conductivity is a mean over directions, for the perfect lattice as it is at 0 K, whether or not that survives to this temperature.", "The force constants were fitted to the forces in 70 randomly displaced supercells, with Born charges found by perturbation theory in our DFT code with PBEsol+U, on the crystal as relaxed in that, with a U of 2.5 eV on Re.", "The forces are those of the antiferromagnetic state that was calculated, at 0 K. Heat that the spins carry is left out, and so is their scattering of phonons. That scattering would lower the lattice's part, above all where the spins are disordered. In our test at 300 K, MnF₂, MnO and MnTe, and NiO and Fe₂O₃ with a U, came out at 0.7 to 1.4 times their measured conductivities, but Cr₂O₃ at 3.4 times.", "The strongest bonds set the cubic forces' share, which says little of a loosely held atom.", "The carriers' medians are weighted by the heat that each mode carries, and that of the free path needn't be the product of the other two. These medians follow whichever modes still carry the heat, so more scattering can raise them.", "Branches are counted from the lowest at each wavevector.", "The phonons' mesh has 250 wavevectors, and a listed mode's share of the heat is that of all its equivalent wavevectors together. The modes nearest Γ also stand for the longer waves that the mesh misses, so their shares, and those of the lowest frequencies, depend on the mesh. The four-phonon rates are sampled at random, so the lifetime and share of a mode that is scattered mostly that way can be far off.", "Tunnelling between branches is in the conductivity, and is left out of the shares of the heat and of the medians.", "The 4f levels of Dy, which scatter phonons and hold heat in a real crystal, are left out.", "An element's sites are numbered in the order in which the structure lists them.", "The heat capacity and the diffusivity too are the vibrations' alone.", "Wavevectors q are in the reciprocal axes of the conventional cell. After ≡ comes the shortest equivalent one.", "Our tests of these vibrations against measurement had no crystal with a partly filled 4f shell in the core.", "The values leave out spin–orbit coupling.", "The remaining notes are on the crystal's structure and ground state.", "Dy is calculated as trivalent, with its 4f electrons held in the core, so their moment and levels are left out. Its PAW file is pslibrary's, regenerated with an added f projector that was set by agreement with VASP.", "r²SCAN can choose the wrong magnetic order, or give one to a crystal that really has none."], "caution": "Some of these results are doubtful; see the notes after them.", "values": {"conductivity_W_per_m_K": 1.8, "conductivity_by_axis_W_per_m_K": {"a": 1.5, "b": 1.7, "c": 2.3}, "isotopically_pure_conductivity_W_per_m_K": 1.8, "conductivity_in_100_nm_grains_W_per_m_K": 1.6, "conductivity_by_axis_within_one_100_nm_grain_W_per_m_K": {"a": 1.3, "b": 1.6, "c": 1.9}, "frequency_below_which_heat_is_carried_in_100_nm_grains_cm-1": {"50%": 57, "90%": 264}, "percent_of_heat_by_the_lowest_three_branches_in_100_nm_grains": 64, "lattice_thermal_diffusivity_mm2_per_s": 0.63, "isochoric_heat_capacity_MJ_per_m3_K": 2.95, "heat_carriers": {"median_free_path_nm": 12, "median_speed_km_per_s": 2.6, "median_lifetime_ps": 4.0, "percent_of_heat_capacity_that_carries_half_the_heat": 0.38}, "frequency_below_which_heat_is_carried_cm-1": {"50%": 52, "90%": 193}, "percent_of_heat_by_frequency_cm-1": {"0 to 50": 46, "50 to 100": 31, "100 to 150": 8, "150 to 200": 6, "200 to 250": 1, "250 to 300": 1, "300 to 350": 1, "350 to 400": 1, "over 400": 5}, "percent_of_heat_by_branch": {"1": 21, "2": 31, "3": 19, "4": 2, "5": 1, "6": 1, "7 to 66": 24}, "modes_that_carry_the_most_heat": [{"branch": 3, "at": "q = (0, 0, 1/5)", "equivalent_wavevectors": 2, "frequency_cm-1": 53, "speed_km_per_s": 5.6, "lifetime_ps": 10.0, "percent_of_heat": 6.7}, {"branch": 1, "at": "q = (0, 0, 1/5)", "equivalent_wavevectors": 2, "frequency_cm-1": 26, "speed_km_per_s": 2.9, "lifetime_ps": 31, "percent_of_heat": 5.4}, {"branch": 2, "at": "q = (1/5, 0, 0)", "equivalent_wavevectors": 2, "frequency_cm-1": 26, "speed_km_per_s": 2.8, "lifetime_ps": 31, "percent_of_heat": 5.1}, {"branch": 2, "at": "q = (0, 0, 1/5)", "equivalent_wavevectors": 2, "frequency_cm-1": 30, "speed_km_per_s": 3.1, "lifetime_ps": 20, "percent_of_heat": 4.3}, {"branch": 2, "at": "q = (1/5, 1/5, 0)", "equivalent_wavevectors": 4, "frequency_cm-1": 33, "speed_km_per_s": 2.8, "lifetime_ps": 15, "percent_of_heat": 3.9}, {"branch": 1, "at": "q = (0, 1/5, 1/5)", "equivalent_wavevectors": 4, "frequency_cm-1": 32, "speed_km_per_s": 2.7, "lifetime_ps": 14, "percent_of_heat": 3.5}, {"branch": 3, "at": "q = (0, 1/5, 0)", "equivalent_wavevectors": 2, "frequency_cm-1": 37, "speed_km_per_s": 5.7, "lifetime_ps": 6.8, "percent_of_heat": 3.0}, {"branch": 2, "at": "q = (0, 1/5, 0)", "equivalent_wavevectors": 2, "frequency_cm-1": 20, "speed_km_per_s": 3.1, "lifetime_ps": 22, "percent_of_heat": 2.7}], "heat_capacity_weighted_anharmonic_linewidth_percent_of_frequency": 6.6, "cubic_forces_at_classical_thermal_displacements_percent_of_harmonic": 21, "four_phonon_percent_of_heat_carrying_phonons_scattering": 20, "tunnelling_percent_of_conductivity": 39}, "structure": {"cell": {"a": 7.481, "b": 10.454, "c": 7.38}, "sites": [["Dy", "4a", 0.0397, 0, 0], ["Dy", "8c", 0.2316, 0.2681, 0.7576], ["Re", "4a", 0.5021, 0, 0], ["O", "4b", 0, 0.1302, 0.25], ["O", "4b", 0, 0.574, 0.25], ["O", "4b", 0, 0.8635, 0.25], ["O", "8c", 0.174, 0.3703, 0.0391], ["O", "8c", 0.2034, 0.378, 0.4764]], "relaxed_in": "r²SCAN", "starting_structure": "a calculated one from the Materials Project"}, "ground_state": {"method": "r²SCAN", "program": "our DFT code", "energy_above_hull_meV_per_atom": 25, "magnetic_order_without_4f_moments": "antiferromagnetic"}, "notes_on_the_results": {"notes": ["The conductivity would be 17% higher without four-phonon scattering, and unchanged in the relaxation-time approximation.", "Our own correction for the longest sound waves, which phono3py's mesh samples poorly, gives 12% of the conductivity.", "The grains' walls are taken to scatter every phonon. The conductivity in grains includes 0.72 W/(m K) of tunnelling, which was calculated again with the walls' scattering added to the modes' widths. The values by axis within one grain include tunnelling.", "Tunnelling isn't calculated again for the mean values without four-phonon scattering and with one isotope of each element, but is held at 0.72 W/(m K).", "By the fitted force constants, the lowest optical mode at Γ is 79 cm⁻¹, with 70% of its kinetic energy on Dy (51% on Dy1 and 19% on Dy2) and 26% on O (22% on O4); and the lowest mode of the waves that double the cell, at the zone-boundary point q = (1, 0, 0) ≡ (0, 1, 0), is 15 cm⁻¹, with 56% of its kinetic energy on Dy (37% on Dy2 and 19% on Dy1) and 43% on O (30% on O4). Under 40 cm⁻¹ the fit can be off by tens of cm⁻¹, and can hide a weak instability. A mode can be low because its atoms are heavy, so these shares needn't show which atom is held most loosely.", "At 600 K its phonons are strongly damped. Heat then also shifts their frequencies, which is left out, and can change the value by a third or more.", "A separate calculation of its harmonic spectrum, by frozen waves, found no imaginary mode at its own wavevectors.", "The remaining notes are on the crystal's structure and ground state.", "Without a U, the gap in r²SCAN of a compound with moments on an open d shell can be several times too narrow.", "The ground state leaves out spin–orbit coupling, which is strong on Re, and can change or remove the moments, and with them the order and any gap."]}, "run_times": {"this_property": ["Drawing of randomly displaced supercells: 2 s on 4 vCPUs (Intel Xeon).", "Our DFT code, r²SCAN single point, 74 runs (spin-polarised): from 24 s (66 atoms, 2×2×2 k-mesh) to 4.4 min (110 atoms, 18 k-points) on 16 vCPUs (AMD EPYC), summing to 82 min.", "Our DFT code, PBEsol+U single point, 4 runs (22 atoms, spin-polarised): from 14 s (16 k-points, light settings) to 43 s (36 k-points) on 4 vCPUs (AMD EPYC), summing to 1.8 min.", "Our DFT code, PBEsol+U single point (22 atoms, 128 k-points, spin-polarised): 30 s on 16 vCPUs (AMD EPYC).", "Our DFT code, PBEsol+U search for the lowest filling of the orbitals, 2 runs (22 atoms, 8 k-points, spin-polarised, light settings): 11 to 53 s each on 4 vCPUs (AMD EPYC).", "Our DFT code, PBEsol+U relaxation (22 atoms, 60 k-points, spin-polarised, 6 steps): 1.8 min on 16 vCPUs (AMD EPYC).", "Our DFT code, PBEsol+U single point with band energies, 2 runs (22 atoms, 128 k-points, spin-polarised): 38 s (bands at 10 k-points) and 79 s (bands at 144 k-points) on 16 vCPUs (AMD EPYC).", "Our DFT code, PBEsol+U DFPT permittivity and Born charges with their ground state (22 atoms, 72 k-points, 288-point k-mesh for the field's response in a reduced basis, spin-polarised): 8.0 min on 16 vCPUs (AMD EPYC).", "phono3py and FourPhonon, phonon Boltzmann transport with three-phonon scattering and randomly sampled four-phonon processes, after a fit of force constants to given forces (22 atoms, 250 three-phonon q-points): 6.1 min on 16 vCPUs (AMD EPYC).", "Together these used 27 vCPU-hours."]}}